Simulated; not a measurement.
{"formula": "MnH2I5", "space_group": "P1", "property": "refractive index and optical absorption", "method": {"name": "r²SCAN+U+rVV10 by independent particles, moved to HSE06's gap, without excitons, local fields, phonons or spin–orbit coupling", "program": "dft", "known_error": "In our test on PbTe, whose gap spin–orbit coupling nearly closes, this method falsely made it a solar cell of 28% efficiency."}, "notes": ["In a magnet one shift for all transitions is crude, and those within an ion's own shell, which colour many such crystals, are missing. Local fields would lower the index and the absorption most for light polarised perpendicular to its chains. If p, d or f levels of I form a band edge, spin–orbit coupling mixes them, which can brighten a weak or forbidden transition, though not one that parity forbids, and can shrink the spread between polarisations.", "Spin–orbit coupling, which is left out, may change the gap and this spectrum.", "HSE06 can hold up moments and open a false gap in a compound that is really a metal, as many with one d electron or a mixed valence are.", "The onsets share the error of HSE06's gap. We have no test on such magnets, and in our tests on 44 magnetic insulators of 3d metals HSE06 missed the measured gap by 0.7 eV on average.", "The remaining notes are on the crystal's structure and ground state.", "The ground state's two gaps alone don't show whether spin–orbit coupling has inverted the bands.", "In our tests on five chlorides and bromides, the gap in r²SCAN with a U was up to 1.5 eV too narrow.", "With spin–orbit coupling a gap in r²SCAN+U+rVV10 is usually too narrow, unless the bands are inverted, so it needn't be nearer the real one than the gap without.", "r²SCAN+U+rVV10 can choose the wrong magnetic order, or give one to a crystal that really has none."], "caution": "Some of these results are doubtful; see the notes after them.", "structure": {"cell": {"a": 6.268, "b": 6.754, "c": 7.111, "alpha": 78.05, "beta": 67.07, "gamma": 63.3}, "sites": [["Mn", "1a", 0, 0, 0], ["H", "1a", 0.0602, 0.0306, 0.4987], ["H", "1a", 0.5195, 0.4981, 0.9728], ["I", "1a", 0.1362, 0.1994, 0.6041], ["I", "1a", 0.3537, 0.5766, 0.8067], ["I", "1a", 0.5755, 0.9547, 0.0019], ["I", "1a", 0.7437, 0.4187, 0.1744], ["I", "1a", 0.959, 0.8343, 0.392]], "relaxed_in": "r²SCAN+U+rVV10 (U = 1.7 eV on Mn)", "starting_structure": "a calculated one from the Alexandria database"}, "values": {"refractive_index_at_long_wavelengths": 2.75, "electronic_permittivity": 7.97, "refractive_index_at_589_nm": 1.93, "refractive_index_at_589_nm_by_polarisation": {"at 39° from b": 1.43, "at 54° from c": 1.98, "at 31° from a": 2.38}, "birefringence_at_long_wavelengths": 1.485, "birefringence_at_589_nm": 0.955, "abbe_number": null, "onset_of_direct_absorption_at_1_per_μm_eV": 0.93, "onset_above_band_gap_eV": 0.21, "onset_of_direct_absorption_at_10_per_μm_eV": 1.1, "direct_absorption_at_589_nm_per_μm": 16, "efficiency_of_an_ideal_solar_cell_0.5_μm_thick_by_direct_absorption_percent": 20.6}, "ground_state": {"method": "r²SCAN+U+rVV10", "program": "dft", "energy_above_hull_meV_per_atom": 111, "magnetic_order": "antiferromagnetic"}, "notes_on_the_results": {"notes": ["Spin–orbit coupling takes much of r²SCAN+U+rVV10's gap, so this spectrum, which lacks it, may be far from the real one.", "Every transition is moved up by 0.43 eV, which makes the least direct gap 0.91 eV, as in HSE06. The band gap in HSE06 is 0.71 eV, and without phonons nothing is absorbed between the two.", "The transition across r²SCAN+U+rVV10's least direct gap is weak: its Kane energy 2|p|²/m is 0.04 eV, as a mean over polarisations. No transition at that point up to 3.0 eV higher has a mean Kane energy of 1 eV.", "Some polarisation reaches 1 per μm at 0.91 eV, and at 1.05 eV all of them do, a spread of 0.14 eV. The first polarisation lies at 31° from b and the last at 32° from a, 80° apart.", "Up to 8 eV, the mean ε₂, smoothed by 0.1 eV, has peaks of 9.0 at 1.2 eV and 6.4 at 5.7 eV.", "Light of 589 nm lies above the direct gap, so the index there is the real part of a complex one, which we haven't tested and which can change fast with the wavelength. The mean index doesn't rise from 656 nm to 486, where it is 2.11 and 1.81, so it has no Abbe number.", "The mean indices, the absorption, its onsets and the efficiency are from n and k averaged over the three principal polarisations, whose permittivities are the eigenvalues of the complex tensor. The electronic permittivity is the mean of those eigenvalues in the static limit, and so needn't be the mean index squared. At 589 nm the three polarisations have indices of 1.45, 1.98 and 2.37, and coefficients 4πk/λ of 43, 2.4 and 2.3 per μm. The principal polarisations aren't all linear here, so their indices differ from those of linear ones, which give the birefringence. The onsets that are given for single polarisations are for linear ones, which needn't be these. Where the polarisations differ much, a real film or powder can be far from their mean, depending on its grains' size and orientation. Strong transitions at lower photon energies push at least one polarisation's ε₁ near or below zero there. Local fields and those transitions' lifetimes would move and weaken that resonance, so the values at this wavelength are only rough.", "Sunlight (AM1.5G) offers 59.9 mA/cm² above the band gap of 0.71 eV, of which a film 500 nm thick on a mirror, with no reflection at its front, absorbs 51.5 by direct transitions. With only the radiative loss of a perfect absorber with that gap, a film's efficiency would be 20.6%.", "The remaining notes are on the crystal's structure and ground state.", "The crystal's relaxation began in space group I4 with 8 atoms in the primitive cell, and didn't keep that symmetry."]}, "run_times": {"this_property": ["HSE06 single point with band energies, 4 runs (16 atoms, 18 k-points, spin-polarised): from 2.2 min (bands at 8 k-points) to 2.9 min (bands at 15 k-points) on 16 vCPUs (Intel Xeon), summing to 10 min.", "PBEsol+U single point, 2 runs (16 atoms, 6 k-points, spin-polarised): 12 to 16 s each on 4 vCPUs (Intel Xeon).", "PBEsol+U search for the lowest filling of the orbitals (16 atoms, 6 k-points, spin-polarised, light settings): 13 s on 4 vCPUs (Intel Xeon).", "r²SCAN+U+rVV10 single point with independent-particle optics (16 atoms, 90 k-points, 199 bands, k·p interpolation between the k-points, spin-polarised): 3.1 min on 16 vCPUs (AMD EPYC).", "r²SCAN+U+rVV10 single point with independent-particle optics (16 atoms, 90 k-points, 1 k-point for the optics, 32 empty bands, spin-polarised): 2.1 min on 16 vCPUs (Intel Xeon).", "Together these used 4.2 vCPU-hours."]}}